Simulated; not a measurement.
{"formula": "YCo3O6", "space_group": "C2/m", "property": "point defect", "of": {"defect": "N on O's site", "site": ["O", "4i", 0.2277, 0, 0.6907]}, "method": {"name": "HSE06 supercell at one k-point, with the atoms held where r²SCAN left them after a search in PBEsol, and corrected for its size", "program": "VASP 6.6.1, with our DFT code for the band gap and the permittivities, and pydefect 0.10.1 for the correction"}, "notes": ["Charges from +1 to −1 were calculated, in a supercell of 80 atoms whose images lie 9.8 Å apart. There, at one mean-value k-point, away from Γ, VASP relaxed nine defect structures with PBEsol, and then, with r²SCAN, the best at each charge that the defect held. A relaxation stops, often at its first step in the second functional, once it is predicted to gain under 4 meV more in the first or 8 meV in the second, and that gain is counted. One that runs out of steps may have up to 50 meV left. The size correction (after Kumagai and Oba) uses a static permittivity of 11.2 to 11.6 by axis. Of two sites it is on the one that is lowest at a charge of −1, by 0.11 eV in PBEsol. Its other charges were started only there, and on another site its levels may differ.", "Only the nearest neighbours are listed, so longer bonds may be left out. The host's Co may turn high-spin beside a defect, which wasn't sought, so lower states may have been missed.", "HSE06 may make the gap of a non-magnetic compound of Co far too wide, as it does pyrite's by over 1 eV, so levels may lie nearer one edge or both than is given.", "The remaining notes are on the crystal's structure and ground state.", "The gap in r²SCAN is typically 20 to 30% too narrow, by our tests."], "caution": "Some of these results are doubtful; see the notes after them.", "structure": {"cell": {"a": 4.881, "b": 8.448, "c": 5.452, "beta": 107.28}, "sites": [["Y", "2a", 0, 0, 0], ["Co", "2d", 0, 0.5, 0.5], ["Co", "4h", 0, 0.1682, 0.5], ["O", "4i", 0.2277, 0, 0.6907], ["O", "8j", 0.2319, 0.3345, 0.6928]], "relaxed_in": "r²SCAN", "starting_structure": "a guess, made by putting other elements into another crystal's structure, and relaxing or resizing it with learned potentials"}, "values": {"host_band_gap_eV": 4.17, "stable_charges": null, "transition_levels": [{"charges": "+1/-1", "above_valence_band_eV": null, "below_conduction_band_eV": null}]}, "ground_state": {"method": "r²SCAN", "program": "our DFT code", "energy_above_hull_meV_per_atom": 5, "magnetic_order": "none"}, "notes_on_the_results": {"notes": ["VASP then ran HSE06 on two of the defect's structures and on the perfect cell, with the atoms held. Those are the states that were stable in r²SCAN or might become so, and the hybrid hasn't tested any other charge. The valence-band top is the perfect cell's highest level, moved by r²SCAN's step from its k-point to the true top, and the gap of 4.2 eV is HSE06's by our DFT code.", "As the Fermi level rises through the gap, the defect's charge seems to go from +1 to −1. (+1/−1) isn't settled: at a charge of 0, the search for a trapped hole found only one that has at most a quarter of its orbital on any one atom, and whose depth this method can't give. Such a carrier can still be a small polaron that one atom shares with its neighbours. By r²SCAN or r²SCAN+rVV10, with the self-interaction taken out, most that we examined had over two thirds of their orbital on seven atoms. Whatever that state's energy, the charges +1 and −1 cross 0.98 eV above the valence-band top and 3.19 eV below the conduction-band bottom, so the acceptor level is at least that deep. The charge of +1 may not be stable at all, since the state at a charge of 0 may lie lower.", "Counting from the valence-band top, the study from r²SCAN's energies, in the same gap, has (+1/−1) unsettled at 1.86 eV. Not all of that study's levels are settled.", "At a charge of −1, it has 3 Co at 1.86 to 1.89 Å and 1 Y at 2.26 Å, where O had 3 Co at 1.91 Å and 1 Y at 2.28 Å. At a charge of +1, it has 3 Co at 1.81 Å and 1 Y at 2.46 Å, where O had 3 Co at 1.91 Å and 1 Y at 2.28 Å.", "At a charge of +1, HSE06 leaves a force of 1.9 eV/Å, net of any in the perfect cell, on an atom, so that state might gain up to some tenths of an eV by relaxing."], "on_the_method": {"known_error": "Only two deep acceptors' levels were checked, which were 0.06 and 0.13 eV deeper than measured."}}, "run_times": {"this_property": ["Our DFT code, r²SCAN single point (10 atoms, 100 k-points): 6 s on 4 vCPUs (Intel Xeon).", "Our DFT code, HSE06 single point with band energies (10 atoms, 100 k-points, bands at 9 k-points): 79 s on 16 vCPUs (Intel Xeon).", "Our DFT code, r²SCAN single point with band energies (10 atoms, 180 k-points, bands at 4 k-points): 9 s on 4 vCPUs (Intel Xeon).", "Our DFT code, r²SCAN DFPT Γ-point phonons, permittivity and Born charges with their ground state (10 atoms, 180 k-points, further k-points of its own for the field's response): 33 s on 16 vCPUs (Intel Xeon).", "pydefect, finite-size charge corrections, 16 runs: 2 to 3 s each on 4 vCPUs (AMD EPYC), summing to 35 s.", "Its runs, timed or not, include those on the perfect crystal, and the semilocal search for the defect's structures."]}}